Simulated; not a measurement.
{"formula": "Mo2N", "space_group": "I4_1/amd", "property": "relaxed structure and ground state", "method": {"name": "RPBE", "program": "dft", "in_general": "The crystal is relaxed with density functional theory in a plane-wave PAW code, using RPBE, a GGA functional, with spin. DFT starts from a learned potential's guess (PET-MAD or PET-OMat) where that lies near the starting structure, and from the starting structure too where the guess goes far. A few collinear magnetic orders are tried wherever a moment survives, and the relaxation keeps the starting symmetry unless such an order lowers it. All this is at 0 K, for perfectly ordered crystals, without zero-point energy, spin–orbit coupling, a Hubbard U or long-range dispersion forces."}, "values": {"volume_Å3_per_atom": 12.27, "density_g_per_cm3": 9.29, "formation_energy_eV_per_atom": -0.148, "band_gap_eV": 0.0, "magnetic_order": "none"}, "structure": {"origin_choice": 2, "cell": {"a": 4.271, "c": 8.071}, "sites": [["Mo", "8e", 0, 0.25, 0.1355], ["N", "4a", 0, 0.75, 0.125]], "relaxed_in": "RPBE", "starting_structure": "a measured one from the Crystallography Open Database", "before_relaxation": {"space_group": "I4_1/amd", "origin_choice": 2, "cell": {"a": 4.2, "c": 8}, "sites": [["Mo", "8e", 0, 0.25, 0.133], ["N", "4a", 0, 0.75, 0.125]]}}, "measured": ["Measured at an unlisted temperature: a = 4.200 Å and c = 8.000 Å (Monatshefte für Chemie 101, 127, 1970; COD 1541975). The relaxed volume is 4.3% larger. In the measured cell, the relaxed fractional coordinates put every atom within 0.02 Å of its measured place."], "notes_on_the_results": {"notes": ["Relaxed Mo₂N: space group I4_1/amd, 6 atoms in the primitive cell, 12.27 Å³ per atom, 9.29 g/cm³", "Neighbours: Mo has 3 N (1 at 2.10 and 2 at 2.14 Å) and 12 Mo at 2.82 to 3.06 Å. N has 6 Mo (2 at 2.10 and 4 at 2.14 Å) [NMo₆ octahedron].", "Formation energy: −0.148 eV per atom, from bcc Mo (space group Im-3m) and N₂ molecules.", "Magnetism: no moments. No lower state came from starting with parallel or opposed spins.", "Band gap (RPBE): none, so it is a metal. The density of states at the Fermi level, averaged over about 0.1 eV, is 0.79 per eV per atom."]}, "run_times": {"this_calculation": ["RPBE single point, 11 runs: from 3 s (6 atoms, 128 k-points, spin-polarised) to 8 s (12 atoms, 216 k-points, spin-polarised, light settings) on 4 vCPUs (AMD EPYC), summing to 59 s.", "RPBE relaxation, 2 runs (6 atoms): 6 s (600 k-points, 9 steps) and 7 s (1,152 k-points, 6 steps) on 4 vCPUs (AMD EPYC).", "RPBE single point with band energies (6 atoms, 600 k-points, bands at 307 k-points): 6 s on 4 vCPUs (AMD EPYC).", "Together these used 5.2 vCPU-minutes."]}}